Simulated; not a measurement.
{"formula": "AgPd2F6", "space_group": "P4_2/mnm", "property": "band gap", "method": {"name": "HSE06, without phonons or spin–orbit coupling", "program": "dft", "known_error": "In our one test on a magnet of a 4d or 5d metal HSE06's gap was about 2 eV wider than the measured one, and in 44 magnetic insulators of 3d metals it missed by 0.7 eV on average."}, "notes": ["Whether the gap is direct is judged in the zone of the magnetic cell, which is twice as large as the crystal's primitive cell and folds its bands.", "The remaining notes are on the crystal's structure and ground state.", "r²SCAN can choose the wrong magnetic order, or give one to a crystal that really has none."], "caution": "The crystal's structure or ground state is in some doubt; see the notes after the results.", "structure": {"cell": {"a": 4.992, "c": 10.284}, "sites": [["Ag", "2a", 0, 0, 0], ["Pd", "4e", 0, 0, 0.3314], ["F", "4f", 0.3199, 0.3199, 0], ["F", "8j", 0.2903, 0.2903, 0.3218]], "relaxed_in": "r²SCAN", "starting_structure": "a calculated one from the Alexandria database"}, "values": {"band_gap_eV": 1.02, "gap_type": "indirect", "least_direct_gap_eV": 1.28}, "ground_state": {"method": "r²SCAN", "program": "dft", "energy_above_hull_meV_per_atom": 42, "band_gap_eV": 0.19, "magnetic_order": "antiferromagnetic"}, "notes_on_the_results": {"notes": ["The remaining notes are on the crystal's structure and ground state.", "In its magnetic order, a distortion shifts atoms by up to 0.07 Å, which is averaged out in the structure that is given."]}, "run_times": {"this_property": ["HSE06 single point with band energies (36 atoms, 3×3×3 k-mesh, bands at 6 k-points, spin-polarised): 3.9 min on 32 vCPUs (AMD EPYC)."]}}